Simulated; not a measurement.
{"formula": "CaSc2Se3", "space_group": "Immm", "property": "band gap", "method": {"name": "HSE06, without phonons or spin–orbit coupling", "program": "dft", "known_error": "In our tests HSE06 closed several narrow gaps, of up to 0.3 eV, and an optical one of 0.75 eV. A zero can also be false where the real crystal has a lower symmetry."}, "notes": ["The calculation keeps the crystal's symmetry, so it could miss a gap that needs orbitals or charges to order, or atoms to pair."], "structure": {"cell": {"a": 3.943, "b": 5.621, "c": 11.869}, "sites": [["Ca", "2a", 0, 0, 0], ["Sc", "4i", 0, 0, 0.3393], ["Se", "2d", 0.5, 0, 0.5], ["Se", "4j", 0.5, 0, 0.1765]], "relaxed_in": "r²SCAN", "starting_structure": "a calculated one from the Alexandria database"}, "values": {"band_gap_eV": 0.0}, "ground_state": {"method": "r²SCAN", "program": "dft", "energy_above_hull_meV_per_atom": 67, "band_gap_eV": 0.0, "magnetic_order": "none"}, "run_times": {"this_property": ["HSE06 single point with band energies (6 atoms, 135 k-points, bands at 9 k-points): 23 s on 16 vCPUs (AMD EPYC)."]}}